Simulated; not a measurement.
{"formula": "RbCrUO6(OH)·H2O", "space_group": "P2_1/c", "property": "orbital make-up of the electronic states", "method": {"name": "r²SCAN, with Löwdin's projections of the states", "program": "our DFT code", "known_error": "In our tests on 61 crystals, our DFT code and VASP agreed within 0.05 eV on a centre and 1 point on a share nine times in ten, but another choice of orbitals often changes a share by 10 to 60% of itself, and typically moves a centre by 0.1 eV, or by 0.3 for an early metal's d and 0.7 for a metal's p."}, "notes": ["Our DFT code projects the states on free atoms' orbitals, made orthogonal by Löwdin's method, and our own script averages over energy, so counts and shares are approximate.", "A shell's centre is the mean energy of the middle 80% of its filled states, over all its element's atoms, and its marks are the means around their 10% and 90% points. Its count includes its share of the bonds, so a formally empty shell has one too.", "What a shell has below the lowest energy that is counted, as in the 2s bands of N, O and F, is left out, so its count can be short.", "Energies are from the valence-band top, and states are counted down to −12 eV, or −17 for Rb 4p. A shell may have gaps between its marks, so its centre is a mean and needn't be a level. Weight in a distant band can pull a mark far out, and the centre too.", "In reality the 5f states of U are much changed by spin–orbit coupling and by correlation, which are left out, so their figures are only a rough guide.", "The shares of the highest filled and the lowest empty state are means over any states that are degenerate with them. Those within 0.3 eV can differ, since a flatter band nearby can outweigh that state.", "The rest of the states lies in shells that aren't named, such as most elements' outer s, or in no orbital, as between the atoms. Most metals' empty p shells aren't projected on, so their neighbours' counts and shares take in part of that weight.", "The d shell of U is wide enough to take in part of the neighbours' states, so its weight in the filled states can be too high.", "These states are calculated without spin–orbit coupling, which would split Rb 4p.", "The remaining notes are on the crystal's structure and ground state.", "Where empty 5f levels set the gap, that in r²SCAN can be far narrower than a hybrid functional's, and we haven't tested it against measurement.", "With spin–orbit coupling a gap in r²SCAN is usually too narrow, so it needn't be nearer the real one than the gap without."], "caution": "The crystal's structure or ground state is in some doubt; see the notes after the results.", "structure": {"cell": {"a": 8.23, "b": 11.599, "c": 9.224, "beta": 112.78}, "sites": [["Rb", "4e", 0.086, 0.2138, 0.4892], ["Cr", "4e", 0.298, 0.6428, 0.4788], ["U", "4e", 0.477, 0.5761, 0.1798], ["O", "4e", 0.0277, 0.6075, 0.7597], ["O", "4e", 0.1026, 0.62, 0.3519], ["O", "4e", 0.2837, 0.4916, 0.145], ["O", "4e", 0.2938, 0.7434, 0.0844], ["O", "4e", 0.3314, 0.1622, 0.2904], ["O", "4e", 0.3666, 0.5292, 0.5932], ["O", "4e", 0.4036, 0.5831, 0.9049], ["O", "4e", 0.4341, 0.6713, 0.3892], ["H", "4e", 0.0237, 0.0324, 0.7775], ["H", "4e", 0.1543, 0.5937, 0.8045], ["H", "4e", 0.4275, 0.6591, 0.8729]], "relaxed_in": "r²SCAN", "starting_structure": "a measured one from the Crystallography Open Database"}, "values": {"filled_shells": {"Rb 4p": {"electrons_per_atom": 6.0, "centre_eV": -7.92, "lower_mark_eV": -8.0, "upper_mark_eV": -7.8}, "Cr 3d": {"electrons_per_atom": 3.9, "centre_eV": -3.69, "lower_mark_eV": -4.3, "upper_mark_eV": -2.5}, "U 6d": {"electrons_per_atom": 1.7, "centre_eV": -3.06, "lower_mark_eV": -4.8, "upper_mark_eV": -1.9}, "U 5f": {"electrons_per_atom": 2.6, "centre_eV": -1.56, "lower_mark_eV": -3.3, "upper_mark_eV": -0.2}, "O 2p": {"electrons_per_atom": 4.7, "centre_eV": -2.14, "lower_mark_eV": -4.7, "upper_mark_eV": -0.4}, "H 1s": {"electrons_per_atom": 0.3, "centre_eV": -5.62, "lower_mark_eV": -6.2, "upper_mark_eV": -3.0}}, "shares_within_0.3_eV_of_the_valence_band_top_percent": {"O 2p": 82, "U 5f": 13, "the rest": 5}, "shares_within_0.3_eV_of_the_conduction_band_bottom_percent": {"U 5f": 74, "Cr 3d": 15, "O 2p": 9, "U 6d": 1, "the rest": 1}, "shares_of_the_highest_filled_state_percent": {"O 2p": 72, "U 5f": 21, "the rest": 7}, "shares_of_the_lowest_empty_state_percent": {"U 5f": 53, "Cr 3d": 29, "O 2p": 13, "U 6d": 3, "the rest": 1}}, "ground_state": {"method": "r²SCAN", "program": "our DFT code", "energy_above_hull_meV_per_atom": 0, "magnetic_order": "none"}, "notes_on_the_results": {"notes": ["The highest energy at which Rb 4p holds most of the states is −7.79 eV, and the next band begins 1.60 eV above that.", "The remaining notes are on the crystal's structure and ground state.", "The ground state's band edges weren't searched for again with spin–orbit coupling, so its gap with that may be too wide."]}, "run_times": {"this_property": ["Our DFT code, r²SCAN single point with density of states (56 atoms, 36 k-points, 280-point k-mesh for the density of states): 3.3 min on 16 vCPUs (AMD EPYC)."]}}